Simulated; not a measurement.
{"series": "Sb in place of Si at the grain boundaries of WSi2 (C11b)", "what_changes": "the boundary", "about": "These values are gathered from the members' own records, and the series may have further members that aren't given here. A pair of members is compared in the methods that have both. The methods disagree on it if two put it in opposite orders, each by more than any stated margin, and it's otherwise too close to tell if one is within that margin. Signs are counted likewise. A percentage is null where the mean size is within the margin. Agreement between methods doesn't show that they're right.", "quantities": [{"quantity": "segregation energy, in eV: the guest's lowest form at the boundary less its lowest in the bulk, so negative where it's bound", "methods_and_checks": [{"for": ["(103)[010] symmetric tilt boundary", "(211) twin boundary", "(114)[1-10] symmetric tilt boundary"], "about": "r²SCAN relaxations, from a learned potential's search, with the other methods as single points on those structures, scaled to their own lattices. They're at 0 K, with one guest in a small periodic cell. A guest is kept to its named sort of site, in the bulk too, though it may prefer another. In our tests on 6 cases in conducting compounds, twice the area moved the lowest segregation energy by 0.03 eV on average (3% of the mean size, and at most 0.05 eV), and the change in the work of separation by 0.02 eV on average (2% of the mean size, and at most 0.03 eV). Harder searches on other potentials found a form over 0.05 eV lower, in the bulk or at the boundary, in 1 of 20 random cases, and on the faces in 1 of 20. The wider cells were of NiAl, RuAl and TiN, the searches were in those, ZrN and TaN, and neither had a silicide or an antisite. The perfect crystal's energy, from which a segregation energy counts, is corrected to a cell of 432 sites, by a method's own change there, or else by that of r²SCAN (or RPBE, for RPBE+D4). In MoSi2 and WSi2 a defect's energy can converge slowly with the cell's size. So a weak binding's sign may differ at a lower coverage. Too few measurements could be compared to pass or fail our segregation energies in conducting compounds. Against the only one, a loosely measured free energy in NiAl, r²SCAN bound the guest too strongly, by 438% of the measured size."}, {"for": ["(112)[1-10] symmetric tilt boundary"], "about": "r²SCAN relaxations, from a learned potential's search, with the other methods as single points on those structures, scaled to their own lattices. They're at 0 K, with one guest in a small periodic cell. A guest is kept to its named sort of site, in the bulk too, though it may prefer another. In our tests on 6 cases in conducting compounds, twice the area moved the lowest segregation energy by 0.03 eV on average (3% of the mean size, and at most 0.05 eV), and the change in the work of separation by 0.02 eV on average (2% of the mean size, and at most 0.03 eV). Harder searches on other potentials found a form over 0.05 eV lower, in the bulk or at the boundary, in 1 of 20 random cases, and on the faces in 1 of 20. The wider cells were of NiAl, RuAl and TiN, the searches were in those, ZrN and TaN, and neither had a silicide or an antisite. In MoSi2 and WSi2 a defect's energy can converge slowly with the cell's size. So a weak binding's sign may differ at a lower coverage. For Si sites at this twin the two cells' errors mostly cancel, so the perfect crystal's usual cell is kept. Too few measurements could be compared to pass or fail our segregation energies in conducting compounds. Against the only one, a loosely measured free energy in NiAl, r²SCAN bound the guest too strongly, by 438% of the measured size."}], "members": [{"member": "(103)[010] symmetric tilt boundary", "r²SCAN": -0.38, "PBEsol": -0.44, "RPBE": -0.49}, {"member": "(211) twin boundary", "r²SCAN": -1.18, "PBEsol": -1.2, "RPBE": -1.21}, {"member": "(112)[1-10] symmetric tilt boundary", "r²SCAN": -1.06, "PBEsol": -1.15, "RPBE": -1.11}, {"member": "(114)[1-10] symmetric tilt boundary", "r²SCAN": -0.97, "PBEsol": -0.91, "RPBE": -0.9}], "agreement": {"margin": 0.05, "all methods": {"on_each_member's_sign": {"agree": 4, "disagree": 0}, "on_each_pair's_order": {"agree": 5, "disagree": 0, "too_close_to_tell": 1}}, "PBEsol against r²SCAN": {"on_each_member's_sign": {"agree": 4, "disagree": 0}, "on_each_pair's_order": {"agree": 5, "disagree": 0, "too_close_to_tell": 1}, "mean_difference": -0.0275, "mean_absolute_difference_as_percent_of_the_mean_size": 6.4, "mean_absolute_difference_in_changes_between_members_as_percent_of_their_mean_size": 19.7}, "RPBE against r²SCAN": {"on_each_member's_sign": {"agree": 4, "disagree": 0}, "on_each_pair's_order": {"agree": 6, "disagree": 0}, "mean_difference": -0.03, "mean_absolute_difference_as_percent_of_the_mean_size": 7.2, "mean_absolute_difference_in_changes_between_members_as_percent_of_their_mean_size": 22.5}}}, {"quantity": "change in the ideal work of separation, in eV for each guest, when the boundary is parted into two free faces, with the guest in its lowest form on or just under either face", "methods_and_checks": ["r²SCAN relaxations, from a learned potential's search, with the other methods as single points on those structures, scaled to their own lattices. They're at 0 K, with one guest in a small periodic cell. A guest is kept to its named sort of site, in the bulk too, though it may prefer another. In our tests on 6 cases in conducting compounds, twice the area moved the lowest segregation energy by 0.03 eV on average (3% of the mean size, and at most 0.05 eV), and the change in the work of separation by 0.02 eV on average (2% of the mean size, and at most 0.03 eV). Harder searches on other potentials found a form over 0.05 eV lower, in the bulk or at the boundary, in 1 of 20 random cases, and on the faces in 1 of 20. The wider cells were of NiAl, RuAl and TiN, the searches were in those, ZrN and TaN, and neither had a silicide or an antisite. Too few measurements could be compared to pass or fail our changes to cohesion in conducting compounds. r²SCAN had the right sign for 0 of 2 guests that mechanical tests find to strengthen NiAl's boundaries, or for 2 of 2 with the guest left where the cut finds it. No other compound was checked."], "members": [{"member": "(103)[010] symmetric tilt boundary", "r²SCAN": -2.48, "PBEsol": -2.29, "RPBE": -2.29}, {"member": "(211) twin boundary", "r²SCAN": -2.21, "PBEsol": -1.98, "RPBE": -2.01}, {"member": "(112)[1-10] symmetric tilt boundary", "r²SCAN": -2.13, "PBEsol": -1.89, "RPBE": -1.92}, {"member": "(114)[1-10] symmetric tilt boundary", "r²SCAN": -2.52, "PBEsol": -2.58, "RPBE": -2.43}], "agreement": {"margin": 0.05, "all methods": {"on_each_member's_sign": {"agree": 4, "disagree": 0}, "on_each_pair's_order": {"agree": 5, "disagree": 0, "too_close_to_tell": 1}}, "PBEsol against r²SCAN": {"on_each_member's_sign": {"agree": 4, "disagree": 0}, "on_each_pair's_order": {"agree": 5, "disagree": 0, "too_close_to_tell": 1}, "mean_difference": 0.15, "mean_absolute_difference_as_percent_of_the_mean_size": 7.7, "mean_absolute_difference_in_changes_between_members_as_percent_of_their_mean_size": 65.3}, "RPBE against r²SCAN": {"on_each_member's_sign": {"agree": 4, "disagree": 0}, "on_each_pair's_order": {"agree": 5, "disagree": 0, "too_close_to_tell": 1}, "mean_difference": 0.172, "mean_absolute_difference_as_percent_of_the_mean_size": 7.4, "mean_absolute_difference_in_changes_between_members_as_percent_of_their_mean_size": 25.7}}}]}